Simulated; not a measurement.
{"formula": "Sr2Pt", "space_group": "P-62m", "property": "Bader charges", "method": {"name": "r²SCAN, with Bader's analysis of the density", "program": "our DFT code", "known_error": "In our tests on over 100 crystals, our DFT code's and VASP's mean charges of an element differed by 0.01 e in the median, and by about 0.3 e at most, in perchlorates, where our DFT code's match a calculation with all the electrons."}, "notes": ["Sites are numbered by element in the order of the structure's list, and are given only where an element's atoms differ by 0.05 e or more.", "A Bader charge is not an oxidation state: in a salt it's usually smaller, and in an alloy it also counts how the atoms share the space.", "Our own script averages the atoms' charges, and gives any maximum of the density on a bond between two like atoms of a non-metal or metalloid to those atoms.", "Electrons between the atoms, as in an electride, count as an atom's unless the density has a maximum there.", "The values leave out spin–orbit coupling."], "structure": {"cell": {"a": 8.269, "c": 4.695}, "sites": [["Sr", "3f", 0.4111, 0, 0], ["Sr", "3g", 0.7418, 0, 0.5], ["Pt", "1a", 0, 0, 0], ["Pt", "2d", "1/3", "2/3", 0.5]], "relaxed_in": "r²SCAN", "starting_structure": "a calculated one from the Alexandria database"}, "values": {"mean_charges_e": {"Sr": 1.19, "Pt": -2.38}, "charges_of_unlike_sites_e": {"Sr1": 1.23, "Sr2": 1.15, "Pt1": -2.63, "Pt2": -2.25}, "mean_basin_volumes_Å3": {"Sr": 22.5, "Pt": 47.7}}, "ground_state": {"method": "r²SCAN", "program": "our DFT code", "energy_above_hull_meV_per_atom": 50, "magnetic_order": "none"}, "notes_on_the_results": {"notes": ["The remaining notes are on the crystal's structure and ground state.", "The crystal lies 50 meV per atom above another structure of this formula, one from Alexandria in space group Fm-3m."]}, "run_times": {"this_property": ["Our DFT code, r²SCAN single point with Bader charges (9 atoms, 396 k-points): 47 s on 4 vCPUs (Intel Xeon)."]}}